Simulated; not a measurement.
{"stack_from_the_bottom_up": "Rh(111) | Si-terminated NiSi2(111)", "subject": "The electrical resistance and the adhesion of a clean, sharp join of two conductors, as at the floor of a via in a chip's wiring.", "series": ["Sharp joins with Rh(111) (what changes is the other conductor, and with it the match of the lattices)", "Sharp joins with Si-terminated NiSi2(111) (what changes is the other conductor, and with it the match of the lattices)"], "method": {"structure": "Plane-wave PAW r²SCAN in our DFT code, at 0 K, with a smooth cutoff centred on 480 eV and no spin–orbit coupling. The slab has 149 atoms and 85 Å², with vacuum beyond it and a dipole correction. Its crystals share one plane lattice, at which each bulk was relaxed along the normal. Each lead's outer planes keep that bulk's spacing, and the upper ones move as one block. The rest was relaxed with 12 k-points in the plane and 0.2 eV of Gaussian smearing, without spin.", "search": "The learned potentials PET-MAD-XS and PET-MAD proposed forms, in 360 relaxations and short anneals. Those varied each crystal's translation and twin, and the number of each lead's atoms at its face (by whole formula units), which come from or go to its bulk. 2 of 2 independent searches ended within 0.01 J/m² of PET-MAD's lowest. r²SCAN relaxed 6 forms, and the lowest that kept both leads' crystals whole is given. The faces, their terminations and orientation, and the repeat were chosen, and not searched. The interfaces were kept sharp, so mixing and reaction weren't tried.", "resistance": "Landauer transmission at zero bias between two semi-infinite perfect crystals, from plane-wave PAW DFT in our DFT code, in r²SCAN, PBEsol and LAK (the meta-GGA of Lebeda, Aschebrock and Kümmel), all on one structure. The junction's potential comes from a slab of 270 atoms, with about 15 Å or more of each crystal, k-points that span 38 Å or more, a Gaussian smearing of 0.1 eV and no search for lower electronic states. Each crystal's potential comes from a bulk run of its own. The plane waves fade out smoothly around 480 eV in r²SCAN, 360 eV in PBEsol and 570 eV in LAK. The conductance per area, G, is averaged over the electrons' energies at 300 K, with the atoms at rest, and is summed over 74 inequivalent k-points in r²SCAN, on a fixed mesh of 12×12. With G₁ and G₂ the perfect crystals' ballistic conductances, the specific resistance is 1/G − (1/G₁ + 1/G₂)/2, a formula that takes the arriving electrons' directions to be randomised. 1 fΩ m² is 10⁻¹⁵ Ω m².", "adhesion": "The work of adhesion parts two materials. A bare lead is left with a perfect, pure face, for which any atoms come from or go to its bulk. Each half keeps the stack's plane lattice, and was shaken and relaxed by r²SCAN, with no search for reconstructions. The energies are single points with 22 k-points and 0.15 eV of smearing, extrapolated to none, each with a search for lower electronic states, which tries other magnetic orders in r²SCAN only. PBEsol and RPBE use r²SCAN's structures, scaled evenly to their own mean volume of the two leads."}, "checks_and_errors": {"resistance": "This method missed its lab check. On sharp joins of 27 pairs of elemental metals, the main method differed from the resistances measured in cold, mostly sputtered multilayers by a factor of 1.8 on average, with 16 too high, and several off by over threefold. A magnet counted by a quarter of the sum of its two spins' resistances. Without the 4 pairs that mix most in those samples the mean factor was 1.6. Where two pairs' measurements differ by over 75%, it ordered them rightly 83% of the time. Through a layer of h-BN it was many orders of magnitude under the one measurement, whose transferred sheet may not have been in clean contact. We found no usable measurement for a conducting liner, a residue or a compound's join. As a second code, SIESTA with TBtrans repeated 88 of our smaller junctions in PBEsol, on the same structures and by the same formula. Of those, 53 had a liner or residue, and 81 were drawn at random. It gave no result on 2 more. It hadn't finished 2 more. Our DFT code's whole resistance differed from SIESTA's by a median 1.9%, and by at most 17%.", "adhesion": "Works of adhesion missed our lab check, on 12 similar pairs, nearly all with Cu. Clean cells at 0 K differed from the measurements, most of which were made hot, by 99% of their size on average (10 too high).", "our_tests_of_these_stacks": "In 12 stacks, longer leads with refined k-points moved the resistance by under 4%, but by 9% through graphene. In eight, denser k-points moved the work by under 1%. Relaxing 4 Å more of each lead moved the work by up to 3%, and the resistance by up to 4% in six joins and by 5, 9 and 21% through three crystalline films. In 12 joins drawn at random, a search of twice the effort from another seed found a form over 0.01 J/m² lower once, by 0.02 J/m². Another orientation can change both values far more. ", "limits": "A real join is often rough, mixed or contaminated. A small repeat has no widely spaced misfit dislocations, and fixes the crystals' orientation and strain."}, "layers_in_r²SCAN": {"lower Rh": {"crystal": "fcc", "surface_cells": 13, "principal_strains_in_the_plane_percent": [2.0, 2.0], "strain_along_the_normal_percent": -1.1}, "upper NiSi2": {"crystal": "fluorite", "surface_cells": 7, "principal_strains_in_the_plane_percent": [-1.9, -1.9], "strain_along_the_normal_percent": 1.5, "least_angle_between_its_closest_rows_and_those_of_the_crystal_below_deg": 5}, "atoms_added_to_the_lower_and_the_upper_lead's_perfect_face": [0, 0]}, "resistance": {"by_method": {"r²SCAN": {"specific_resistance_fOhm_m2": 2.53, "conductance_per_fOhm_m2": 0.2822, "perfect_crystal's_ballistic_conductance_per_fOhm_m2": {"lower Rh": 2.17, "upper NiSi2": 0.64}, "percent_of_channels_reflected": {"lower Rh": 87.0, "upper NiSi2": 55.9}, "percent_that_must_reflect_for_want_of_a_channel_at_the_same_wavevector_of_this_cell": {"lower Rh": 70.0, "upper NiSi2": 0.0}, "change_in_the_resistance_on_every_other_k_point_percent": -1.9}, "PBEsol": {"specific_resistance_fOhm_m2": 2.22, "conductance_per_fOhm_m2": 0.3139, "perfect_crystal's_ballistic_conductance_per_fOhm_m2": {"lower Rh": 2.14, "upper NiSi2": 0.68}, "percent_of_channels_reflected": {"lower Rh": 85.4, "upper NiSi2": 53.9}, "percent_that_must_reflect_for_want_of_a_channel_at_the_same_wavevector_of_this_cell": {"lower Rh": 68.0, "upper NiSi2": 0.0}, "change_in_the_resistance_on_every_other_k_point_percent": 1.8}, "LAK": {"specific_resistance_fOhm_m2": 2.84, "conductance_per_fOhm_m2": 0.2563, "perfect_crystal's_ballistic_conductance_per_fOhm_m2": {"lower Rh": 2.2, "upper NiSi2": 0.601}, "percent_of_channels_reflected": {"lower Rh": 88.4, "upper NiSi2": 57.4}, "percent_that_must_reflect_for_want_of_a_channel_at_the_same_wavevector_of_this_cell": {"lower Rh": 73.0, "upper NiSi2": 0.0}, "change_in_the_resistance_on_every_other_k_point_percent": -2.2}}, "range_across_methods_as_percent_of_their_mean": 24.7, "what_it_adds_to_a_via_of_10_by_10_nm_in_r²SCAN_ohm": 25.3, "specific_resistance_if_the_join_scattered_every_electron_at_random_from_r²SCAN's_leads_fOhm_m2": 1.01}, "adhesion": {"lower Rh | upper NiSi2": {"work_of_adhesion_J_m2": {"r²SCAN": 3.79, "PBEsol": 4.02, "RPBE": 3.13}, "work_functions_of_the_parted_faces_in_r²SCAN_eV": {"lower half": 5.07, "upper half": 4.51}}}, "other_low_forms": [{"r²SCAN_energy_over_the_given_form_J_m2": 0.014, "r²SCAN_specific_resistance_fOhm_m2": 2.51}], "with_copper_for_comparison": {"Cu(111) | Rh(111)": {"specific_resistance_fOhm_m2": {"r²SCAN": 0.422, "PBEsol": 0.427, "LAK": 0.418}, "work_of_adhesion_J_m2": {"r²SCAN": 3.27, "PBEsol": 3.48, "RPBE": 2.46}}}, "bonds_and_charges_in_r²SCAN": {"lower Rh | upper NiSi2": {"spacing_of_the_two_first_layers_A": 1.74, "their_ranges_of_heights_A": [1.31, 0.1], "pairs_of_the_two_materials": {"Rh-Si": {"shortest_A": 2.22, "within_3.04_A": {"per_nm2": 29.6, "mean_A": 2.47}}, "Rh-Ni": {"shortest_A": 2.66, "within_3.26_A": {"per_nm2": 17.7, "mean_A": 2.91}}}, "atoms_at_the_interface": {"lower Rh": {"Rh": {"atoms": 13, "mean_bader_charge_e": -0.33, "mean_hirshfeld_moment_muB": -0.03}}, "upper NiSi2": {"Si": {"atoms": 7, "mean_bader_charge_e": 0.93, "mean_hirshfeld_moment_muB": 0.0}}}}, "the leads' deeper relaxed planes": {"lower Rh": {"Rh": {"atoms": 26, "mean_bader_charge_e": 0.0, "mean_hirshfeld_moment_muB": -0.11}}, "upper NiSi2": {"Si": {"atoms": 21, "mean_bader_charge_e": 0.57, "mean_hirshfeld_moment_muB": 0.0}, "Ni": {"atoms": 7, "mean_bader_charge_e": -1.1, "mean_hirshfeld_moment_muB": 0.0}}}, "net_bader_charge_e_per_nm2": {"lower Rh": -5.1, "upper NiSi2": 5.1}}, "notes": ["r²SCAN found moments of up to 0.5 μB in the stack and 0.6 μB in the lower half, counting the slab's far faces. The other methods' single points lost them, so those moments may be an artefact of r²SCAN."], "structure": {"about": "The relaxed slab. Its first 26 atoms and its next 42 are perfect crystal, which the lower and the upper lead continue.", "cell_A": [[9.8832, 0.0, 0.0], [-4.9416, 8.5591, 0.0], [0.0, 0.0, 36.0]], "atoms_A": [["Rh", 5.322, 4.389, 8.671], ["Rh", 4.561, 7.023, 8.671], ["Rh", 8.743, 1.097, 8.671], ["Rh", -1.901, 3.731, 8.671], ["Rh", -2.661, 6.364, 8.671], ["Rh", 1.52, 0.439, 8.671], ["Rh", 0.76, 3.072, 8.671], ["Rh", 0.0, 5.706, 8.671], ["Rh", -0.76, 8.34, 8.671], ["Rh", 3.421, 2.414, 8.671], ["Rh", 2.661, 5.048, 8.671], ["Rh", 1.901, 7.681, 8.671], ["Rh", 6.082, 1.756, 8.671], ["Rh", 4.181, 5.487, 6.5], ["Rh", 3.421, 8.12, 6.5], ["Rh", 7.602, 2.195, 6.5], ["Rh", 6.842, 4.828, 6.5], ["Rh", -3.801, 7.462, 6.5], ["Rh", 0.38, 1.536, 6.5], ["Rh", -0.38, 4.17, 6.5], ["Rh", -1.14, 6.803, 6.5], ["Rh", 3.041, 0.878, 6.5], ["Rh", 2.281, 3.511, 6.5], ["Rh", 1.52, 6.145, 6.5], ["Rh", 5.702, 0.219, 6.5], ["Rh", 4.942, 2.853, 6.5], ["Si", -1.026, 3.163, 23.393], ["Si", 2.504, 1.94, 23.393], ["Si", 6.033, 0.717, 23.393], ["Si", 4.622, 8.054, 23.393], ["Si", -1.732, 6.831, 23.393], ["Si", 1.798, 5.608, 23.393], ["Si", 5.328, 4.385, 23.393], ["Ni", -0.32, 5.201, 24.208], ["Ni", 3.21, 3.978, 24.208], ["Ni", 6.739, 2.755, 24.208], ["Ni", 0.386, 1.532, 24.208], ["Ni", 3.916, 0.31, 24.208], ["Ni", 2.504, 7.646, 24.208], ["Ni", 6.033, 6.423, 24.208], ["Si", 1.092, 3.57, 25.023], ["Si", 4.622, 2.348, 25.023], ["Si", 8.151, 1.125, 25.023], ["Si", -3.144, 8.461, 25.023], ["Si", 0.386, 7.238, 25.023], ["Si", 3.916, 6.016, 25.023], ["Si", -2.438, 4.793, 25.023], ["Si", 6.739, 2.755, 26.548], ["Si", 0.386, 1.532, 26.548], ["Si", 3.916, 0.31, 26.548], ["Si", 2.504, 7.646, 26.548], ["Si", 6.033, 6.423, 26.548], ["Si", -0.32, 5.201, 26.548], ["Si", 3.21, 3.978, 26.548], ["Ni", -2.438, 4.793, 27.363], ["Ni", 1.092, 3.57, 27.363], ["Ni", 4.622, 2.348, 27.363], ["Ni", 8.151, 1.125, 27.363], ["Ni", -3.144, 8.461, 27.363], ["Ni", 0.386, 7.238, 27.363], ["Ni", 3.916, 6.016, 27.363], ["Si", -1.026, 3.163, 28.178], ["Si", 2.504, 1.94, 28.178], ["Si", 6.033, 0.717, 28.178], ["Si", 4.622, 8.054, 28.178], ["Si", -1.732, 6.831, 28.178], ["Si", 1.798, 5.608, 28.178], ["Si", 5.328, 4.385, 28.178], ["Rh", 8.638, 1.089, 15.409], ["Rh", -1.881, 3.805, 15.247], ["Rh", -2.617, 6.306, 15.077], ["Rh", 1.577, 0.35, 15.407], ["Rh", 0.808, 3.164, 15.408], ["Rh", 0.029, 5.776, 15.023], ["Rh", -0.714, 8.279, 15.02], ["Rh", 3.476, 2.36, 15.246], ["Rh", 2.687, 5.113, 15.078], ["Rh", 1.824, 7.669, 15.022], ["Rh", 6.008, 1.743, 15.08], ["Rh", 5.324, 4.385, 16.326], ["Rh", 4.487, 6.998, 15.248], ["Rh", 7.614, 2.209, 13.037], ["Rh", 6.825, 4.804, 12.989], ["Rh", -3.822, 7.464, 13.037], ["Rh", 0.378, 1.534, 13.115], ["Rh", -0.36, 4.141, 13.008], ["Rh", -1.165, 6.796, 12.878], ["Rh", 3.006, 0.873, 13.006], ["Rh", 2.287, 3.49, 13.037], ["Rh", 1.537, 6.125, 12.878], ["Rh", 5.708, 0.244, 12.878], ["Rh", 4.928, 2.877, 12.989], ["Rh", 4.208, 5.484, 12.989], ["Rh", 3.433, 8.15, 13.007], ["Rh", 6.458, 3.295, 10.82], ["Rh", 5.701, 5.92, 10.82], ["Rh", 0.008, 0.004, 10.844], ["Rh", -0.761, 2.625, 10.844], ["Rh", -1.525, 5.247, 10.796], ["Rh", -2.307, 7.911, 10.803], ["Rh", 1.892, 1.98, 10.843], ["Rh", 1.144, 4.582, 10.803], ["Rh", 0.38, 7.242, 10.767], ["Rh", 4.546, 1.331, 10.795], ["Rh", 3.805, 3.953, 10.82], ["Rh", 3.06, 6.59, 10.796], ["Rh", 7.244, 0.677, 10.803], ["Si", 3.004, 3.869, 16.974], ["Si", 6.938, 2.633, 16.972], ["Si", 0.382, 1.533, 17.075], ["Si", 3.739, 0.456, 17.053], ["Si", 2.718, 7.722, 17.05], ["Si", -3.849, 6.654, 16.974], ["Si", -0.365, 4.972, 17.052], ["Ni", 3.927, 6.006, 17.906], ["Ni", -2.456, 4.782, 17.907], ["Ni", 1.052, 3.535, 18.072], ["Ni", 4.62, 2.363, 17.904], ["Ni", 8.197, 1.107, 18.073], ["Ni", -3.157, 8.509, 18.071], ["Ni", 0.383, 7.235, 17.719], ["Si", 5.325, 4.383, 18.729], ["Si", -1.063, 3.154, 18.779], ["Si", 2.515, 1.971, 18.777], ["Si", 6.016, 0.692, 18.612], ["Si", 4.642, 8.024, 18.779], ["Si", -1.709, 6.826, 18.612], ["Si", 1.784, 5.63, 18.614], ["Si", 1.082, 3.575, 20.297], ["Si", 4.638, 2.354, 20.183], ["Si", 8.15, 1.11, 20.297], ["Si", -3.133, 8.464, 20.296], ["Si", 0.385, 7.236, 20.072], ["Si", 3.915, 5.994, 20.184], ["Si", -2.455, 4.799, 20.185], ["Ni", 1.792, 5.633, 21.034], ["Ni", 5.326, 4.383, 21.083], ["Ni", -1.048, 3.172, 21.109], ["Ni", 2.524, 1.951, 21.108], ["Ni", 6.011, 0.697, 21.034], ["Ni", 4.621, 8.026, 21.109], ["Ni", -1.707, 6.819, 21.033], ["Si", 3.209, 3.997, 21.866], ["Si", 6.72, 2.743, 21.865], ["Si", 0.385, 1.53, 21.862], ["Si", 3.921, 0.295, 21.868], ["Si", 2.488, 7.645, 21.868], ["Si", 6.05, 6.41, 21.866], ["Si", -0.314, 5.211, 21.868]]}, "run_times": ["r²SCAN relaxation of a bulk crystal, in our DFT code, 2 runs (1 to 3 atoms): 9 to 11 s each on 16 vCPUs (AMD EPYC).", "r²SCAN relaxation of the bulk crystals on their common plane lattice, in our DFT code (3 atoms): 21 s on 16 vCPUs (AMD EPYC).", "search for the stack's forms with the learned potentials PET-MAD-XS and PET-MAD, 2 runs (149 atoms): 879 to 1,452 s each on 16 vCPUs (AMD EPYC).", "r²SCAN relaxation of the stack, in our DFT code, 6 runs (148 to 152 atoms): 192 to 516 s each on 32 vCPUs (AMD EPYC, Intel Xeon).", "r²SCAN single point of a strained bulk crystal, in our DFT code, 2 runs (1 to 3 atoms): 35 to 38 s each on 16 vCPUs (Intel Xeon).", "r²SCAN single point, in our DFT code, 2 runs (149 atoms): 2,494 to 2,768 s each on 32 vCPUs (AMD EPYC, Intel Xeon).", "r²SCAN relaxation of one of the parted halves, in our DFT code, 3 runs (65 to 84 atoms): 211 to 424 s each on 16 vCPUs (Intel Xeon).", "r²SCAN single point, in our DFT code, 2 runs (65 to 84 atoms): 632 to 2,663 s each on 16 vCPUs (AMD EPYC).", "r²SCAN single point, in our DFT code, in which at least one calculation stopped for want of memory (65 atoms): 819 s on 16 vCPUs (Intel Xeon).", "r²SCAN single point, in our DFT code (65 atoms): 68 s on one H100.", "PBEsol relaxation of a bulk crystal, in our DFT code, 2 runs (1 to 3 atoms): 8 to 10 s each on 16 vCPUs (AMD EPYC).", "PBEsol single point, in our DFT code, 2 runs (65 to 84 atoms): 275 to 523 s each on 16 vCPUs (AMD EPYC, Intel Xeon).", "RPBE relaxation of a bulk crystal, in our DFT code, 2 runs (1 to 3 atoms): 8 to 15 s each on 16 vCPUs (AMD EPYC).", "RPBE single point, in our DFT code, 2 runs (65 to 84 atoms): 474 to 753 s each on 16 vCPUs (Intel Xeon).", "PBEsol single point, in our DFT code (149 atoms): 262 s on 60 vCPUs (AMD EPYC).", "RPBE single point, in our DFT code (149 atoms): 454 s on 60 vCPUs (AMD EPYC).", "r²SCAN transmission in our DFT code, 2 runs (270 atoms): 1,956 to 4,542 s each on 32 vCPUs (AMD EPYC, Intel Xeon).", "PBEsol transmission in our DFT code (270 atoms): 2,123 s on 32 vCPUs (AMD EPYC).", "LAK transmission in our DFT code (270 atoms): 8,726 s on 32 vCPUs (Intel Xeon)."]}